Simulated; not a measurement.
{"guest": "O", "face": "Ir(111)", "about": "O in place of Ir, from the face inwards. That bears on whether it gathers at the face of a growing film of Ir, or is buried in it. The face was cut from the crystal with a = 3.86 Å.", "method": "Plane-wave PAW DFT in VASP 6.6.1, with its usual datasets at 450 eV. rev-vdW-DF2 made the structures, from the proposals of the learned potential PET-MAD. RPBE, BEEF-vdW and r²SCAN+rVV10 are single points on those, with all lengths scaled to each one's own lattice. The face is an ideal one, in a small cell with no other defect, and energies are electronic unless they say otherwise. The slab is Ir54, 11.1 Å thick with its lowest 18 atoms held, in a cell of 0.58 nm² by 24.6 Å. Its k-mesh is 3×3 for structures and 4×4 shifted for energies, which are extrapolated from a Gaussian smearing of 0.2 eV, and have a dipole correction. The slab's runs have no spin, and each state was tested for a magnet from one start in rev-vdW-DF2. Against rev-vdW-DF2's, lengths are +0.7% in RPBE, +0.6% in BEEF-vdW, -0.4% in r²SCAN+rVV10. The guest is counted from H2O less H2, in the gas, and the atom that it replaces from solid Ir.", "search": "One Ir atom was replaced in each of 3 of its planes. At each site, PET-MAD relaxed 32 starts up to 1.5 Å off the site, and DFT the lowest one or two that stayed within 2.4 Å of it and left the other atoms on theirs. Any structure in which whole planes of the film had slid was set aside, even if lower, since these values are for the unfaulted film. The guest may be lower between the atoms, on top of the face, or where a neighbour has filled the site, none of which is sought here, and nor is any barrier.", "known_errors": ["Our check against measurements, mostly quoted ones, had only lone atoms in pure metals, with no halogen and only two on a lattice site. It added the interstitials' zero-point energies. For the deepest H's energy against the enthalpy of solution in the bulk, in 14 cases (H), rev-vdW-DF2 was off by a mean 0.11 eV (24% of their mean size), and by 21% in the changes between them, which met our mark. The first figure is 42% in RPBE, 52% in BEEF-vdW and 23% in r²SCAN+rVV10. For the face's state against the deepest, beside the enthalpy of segregation, in 15 cases (C, S, Si and H), rev-vdW-DF2 was off by a mean 0.29 eV (23% of their mean size), and by 56% in the changes between them, which missed our mark. The first figure is 25% in RPBE, 25% in BEEF-vdW and 30% in r²SCAN+rVV10. Those on a lattice site were off by 0.70 eV (50%) and 0.75 eV (79%), against measurements that we had marked beforehand as weak.", "In random samples, the differences between a case's states and tops moved by a mean 0.01 eV (1% of their mean size) and at most 0.10 eV, in 174 cases, with two more k-points each way in rev-vdW-DF2. Lone atoms' formation energies then moved by a mean 0.01 eV (1% of their mean size) and at most 0.14 eV, in 171 cases. The Bader charges' grid wasn't tested.", "Our DFT code, a second code with its own datasets, differed on the energies between states and tops by a mean 0.02 eV (1% of their mean size) and at most 0.14 eV, in 122 cases, and in r²SCAN+rVV10 by a mean 0.02 eV (1% of their mean size) and at most 0.15 eV, in 122 cases. It didn't repeat the formation energies.", "On lattice sites, a larger slab moved those differences in rev-vdW-DF2 by a mean 0.11 eV (13% of their mean size) and at most 0.53 eV, in 18 cases, and the formation energies by a mean 0.09 eV (5% of their mean size) and at most 0.59 eV, in 20 cases.", "Between the atoms, a larger slab moved those differences in rev-vdW-DF2 by a mean 0.08 eV (4% of their mean size) and at most 0.37 eV, in 9 cases, and the formation energies by a mean 0.05 eV (4% of their mean size) and at most 0.20 eV, in 9 cases.", "With three times the starts, on the same potential, 1 of 119 states and 1 of 15 tops were new or over 0.05 eV lower."], "sites": [{"site_under_the_outermost_atoms_Å": 0.0, "the_guest_lies": "beside or over the vacancy, rather than in it", "formation_energy_eV": {"rev-vdW-DF2": 1.9, "RPBE": 2.06, "BEEF-vdW": 1.88, "r²SCAN+rVV10": 2.0, "range": "0.18 eV, 9% of their mean size", "signs": "agree"}, "energy_over_that_at_4.4_Å_eV": {"rev-vdW-DF2": -2.28, "RPBE": -2.37, "BEEF-vdW": -2.36, "r²SCAN+rVV10": -2.23, "range": "0.14 eV, 6% of their mean size", "signs": "agree"}, "in_rev-vdW-DF2": {"move_off_the_site_Å": 2.0, "height_over_the_clean_face's_outermost_atoms_Å": 1.13, "nearest_neighbours_Å": {"Ir": [1.93, 1.93]}, "bader_charge_e": -0.69, "largest_move_of_a_film_atom_Å": 0.11, "it_and_its_neighbours_Å": "O 0.00 0.00 1.13; Ir 1.35 0.88 0.07; Ir -0.09 -1.61 0.07"}}, {"site_under_the_outermost_atoms_Å": 2.2, "the_guest_lies": "beside or over the vacancy, rather than in it", "formation_energy_eV": {"rev-vdW-DF2": 3.72, "RPBE": 3.94, "BEEF-vdW": 3.79, "r²SCAN+rVV10": 3.72, "range": "0.22 eV, 6% of their mean size", "signs": "agree"}, "energy_over_that_at_4.4_Å_eV": {"rev-vdW-DF2": -0.46, "RPBE": -0.49, "BEEF-vdW": -0.45, "r²SCAN+rVV10": -0.51, "range": "0.06 eV, 13% of their mean size", "signs": "agree"}, "in_rev-vdW-DF2": {"move_off_the_site_Å": 1.27, "height_over_the_clean_face's_outermost_atoms_Å": -0.92, "nearest_neighbours_Å": {"Ir": [1.98, 1.98, 1.98]}, "bader_charge_e": -0.76, "largest_move_of_a_film_atom_Å": 0.17, "it_and_its_neighbours_Å": "O 0.00 0.00 -0.92; Ir -1.51 -0.87 0.03; Ir 0.00 1.74 0.03; Ir 1.51 -0.87 0.03"}}, {"site_under_the_outermost_atoms_Å": 4.4, "the_guest_lies": "beside or over the vacancy, rather than in it", "formation_energy_eV": {"rev-vdW-DF2": 4.18, "RPBE": 4.43, "BEEF-vdW": 4.24, "r²SCAN+rVV10": 4.23, "range": "0.25 eV, 6% of their mean size", "signs": "agree"}, "in_rev-vdW-DF2": {"move_off_the_site_Å": 1.1, "height_over_the_clean_face's_outermost_atoms_Å": -4.73, "nearest_neighbours_Å": {"Ir": [2.02, 2.03, 2.03]}, "bader_charge_e": -0.75, "largest_move_of_a_film_atom_Å": 0.11, "it_and_its_neighbours_Å": "O 0.00 0.00 -4.73; Ir 0.00 -0.47 -6.70; Ir -1.45 -1.37 -4.35; Ir 1.45 -1.37 -4.35"}}], "run_times": ["rev-vdW-DF2 single points on a crystal at several volumes in VASP (1 atoms): 359 s on 16 vCPUs (AMD EPYC).", "RPBE single points on a crystal at several volumes in VASP (1 atoms): 35 s on 16 vCPUs (AMD EPYC).", "BEEF-vdW single points on a crystal at several volumes in VASP (1 atoms): 226 s on 16 vCPUs (Intel Xeon).", "r²SCAN+rVV10 single points on a crystal at several volumes in VASP (1 atoms): 80 s on 16 vCPUs (AMD EPYC).", "a search with the learned potential PET-MAD, 4 runs (54 atoms): 46 to 50 s each on 16 vCPUs (AMD EPYC, Intel Xeon).", "rev-vdW-DF2 relaxation of a slab in VASP, with the learned potential PET-MAD choosing the steps, 8 runs (54 atoms): 749 to 1,309 s each on 16 vCPUs (AMD EPYC).", "rev-vdW-DF2 single point on a slab in VASP, with Bader's charges by critic2, 6 runs (54 atoms): 405 to 668 s each on 16 vCPUs (AMD EPYC).", "RPBE, BEEF-vdW and r²SCAN+rVV10 single points on a slab in VASP, 4 runs (54 atoms): 1,537 to 3,349 s each on 16 vCPUs (AMD EPYC, Intel Xeon).", "rev-vdW-DF2 test for spin in VASP, 4 runs (54 atoms): 1,408 to 1,998 s each on 16 vCPUs (AMD EPYC, Intel Xeon).", "rev-vdW-DF2 relaxation of a molecule, and its single points in four functionals, in VASP, 2 runs (2 to 3 atoms): 132 to 209 s each on 16 vCPUs (AMD EPYC)."]}